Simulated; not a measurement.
{"formula": "YScO3", "space_group": "Ibca", "property": "point defect", "of": {"defect": "Zr on Sc's site", "site": ["Sc", "8c", 0.4626, 0, 0.25]}, "method": {"name": "DD-RSH-CAM supercell at one k-point, with the atoms relaxed from where r²SCAN left them after a search in PBEsol, and corrected for its size, with r²SCAN's changes of energy in a larger supercell of 160 atoms", "program": "VASP 6.6.1, with our DFT code for the band gap and the permittivities, and pydefect 0.10.1 for the correction", "known_error": "Seventeen donors' levels were 0.19 eV from measured ones on average, but the six deeper than 0.1 eV were 0.4 off and the worst 1.7; those tests had no larger supercell and no relaxation in the hybrid."}, "notes": ["Where Zr has a partly filled d or f shell, its levels are less sure, since its starting structures and spins come from semilocal functionals, and a hybrid too can misplace such a shell.", "Only the nearest neighbours are listed, so longer bonds may be left out. An element's sites are numbered in the order in which the structure lists them.", "The remaining notes are on the crystal's structure and ground state.", "The gap in r²SCAN is typically 20 to 30% too narrow, by our tests."], "caution": "The crystal's structure or ground state is in some doubt; see the notes after the results.", "values": {"host_band_gap_eV": 6.94, "stable_charges": [1, 0, -1, -2, -3], "transition_levels": [{"charges": "+1/0", "above_valence_band_eV": 5.93, "below_conduction_band_eV": 1.01}, {"charges": "0/-1", "above_valence_band_eV": 6.16, "below_conduction_band_eV": 0.78}, {"charges": "-1/-2", "above_valence_band_eV": 6.54, "below_conduction_band_eV": 0.4}, {"charges": "-2/-3", "above_valence_band_eV": 6.64, "below_conduction_band_eV": 0.3}], "capture_of_a_carrier": {"charge_before": 0, "captures": "hole", "zero_phonon_line_eV": 5.93, "relaxation_energy_eV": 1.49, "mean_phonon_energy_meV": 57, "huang_rhys_factor": 26.1, "classical_barrier_to_nonradiative_capture_eV": 3.31, "emission_peak_if_radiative_eV": 4.44, "emission_width_at_300_K_eV": 0.77}}, "structure": {"cell": {"a": 10.187, "b": 10.213, "c": 10.293}, "sites": [["Y", "8d", 0.25, 0.0322, 0], ["Y", "8e", 0, 0.25, 0.0361], ["Sc", "8b", 0.25, 0.25, 0.25], ["Sc", "8c", 0.4626, 0, 0.25], ["O", "16f", 0.1098, 0.1505, 0.8744], ["O", "16f", 0.1163, 0.1082, 0.1616], ["O", "16f", 0.1577, 0.1224, 0.6182]], "relaxed_in": "r²SCAN", "starting_structure": "an ordered model of a disordered alloy, made by putting other elements into a structure from the Materials Project or the Crystallography Open Database and relaxing it with the learned potential PET-OMat"}, "ground_state": {"method": "r²SCAN", "program": "our DFT code", "energy_above_hull_meV_per_atom": 38, "magnetic_order": "none"}, "notes_on_the_results": {"notes": ["Charges from +1 to −3 were calculated, in a supercell of 80 atoms whose images lie 10.2 Å apart. There, at one mean-value k-point, away from Γ, VASP relaxed 39 defect structures with PBEsol, and then, with r²SCAN, the best at each charge that the defect held. A relaxation stops, often at its first step in the second functional, once it is predicted to gain under 4 meV more in the first or 8 meV in the second, and that gain is counted. One that runs out of steps may have up to 50 meV left. The size correction (after Kumagai and Oba) uses a static permittivity of 14.6 to 17.7 by axis. Each of two sites of Sc had its own search through the charges. The numbers here are for the site Sc2, on which the defect costs least in r²SCAN, to within 0.05 eV, at a charge of 0.", "VASP then relaxed the perfect cell and six of the defect's structures in DD-RSH-CAM, on the same lattice. The perfect cell's atoms moved by up to 0.02 Å, which gained 0.06 eV, and the defect's structures were given the same moves beforehand. The valence-band top is the perfect cell's highest level, moved by r²SCAN's step from its k-point to the true top. The gap of 6.94 eV is DD-RSH-CAM's by our DFT code on r²SCAN's structure, plus the 0.01 eV by which relaxing widened it at the cell's k-point. DD-RSH-CAM's share of exact exchange falls from 100% at short range to 25% at long range, which is the inverse of the crystal's electronic permittivity, and is half way between at 0.3 Å.", "With r²SCAN, VASP also relaxed the states that are stable or nearly so in a larger supercell, of 160 atoms whose images lie 14.4 Å apart, and corrected them likewise. That changed their energies by +0.01 eV at +1, −0.02 eV at 0, +0.01 eV at −1, +0.05 eV at −2 and +0.10 eV at −3. DD-RSH-CAM wasn't run in that cell, and its energies at those charges are given the same changes.", "As the Fermi level rises through the gap, the defect's charge goes from +1 to 0, then −1, then −2, then −3. (+1/0) lies 5.93 eV above the valence-band top and 1.01 eV below the conduction-band bottom. (0/−1) lies 6.16 eV above the valence-band top and 0.78 eV below the conduction-band bottom. (−1/−2) lies 6.54 eV above the valence-band top and 0.40 eV below the conduction-band bottom. (−2/−3) lies 6.64 eV above the valence-band top and 0.30 eV below the conduction-band bottom.", "Counting from the valence-band top, the study from r²SCAN's energies, in HSE06's gap of 5.6 eV, has (+1/0) at 4.71 eV; (0/−1) unsettled at 5.18 eV; (−1/−2) at 5.33 eV; (−2/−3) at 5.51 eV. That puts (+1/0) 0.90 eV, (−1/−2) 0.29 eV and (−2/−3) 0.10 eV below HSE06's conduction-band bottom. That study's energy at a charge of 0 isn't plain r²SCAN's, whose self-interaction tends to spread a carrier. The trapped electron's energy is taken from its orbital, as calculated in the same structure without that carrier. Not all of that study's levels are settled.", "At a charge of +1, it has 6 O at 2.07 to 2.17 Å, where Sc had 6 O at 2.12 to 2.21 Å. At a charge of 0, with one unpaired electron and 57% of the atoms' spin on one Zr and one Y, it has 6 O at 2.08 to 2.23 Å, where Sc had 6 O at 2.12 to 2.21 Å. At a charge of −1, it has 6 O at 2.07 to 2.44 Å, where Sc had 6 O at 2.12 to 2.21 Å, and lies 0.3 Å off the site. At a charge of −2, with one unpaired electron and 51% of the atoms' spin on one Zr and one Sc, it has 5 O at 2.06 to 2.34 Å, where Sc had 6 O at 2.12 to 2.21 Å (of which 1 O is now 2.78 Å away), and lies 0.4 Å off the site. At a charge of −3, it has 5 O at 2.05 to 2.36 Å, where Sc had 6 O at 2.12 to 2.21 Å (of which 1 O is now 2.95 Å away), and lies 0.5 Å off the site.", "The defect's own relaxation in DD-RSH-CAM gained 0.01 eV at +1, 0.03 eV at 0, 0.05 eV at −1, 0.09 eV at −2 and 0.06 eV at −3. With self-interaction taken out, the study in r²SCAN traps an electron 0.90 eV from the conduction-band bottom, at a charge of 0. Methods can differ by half an eV or more on such a carrier, even on one structure.", "At a charge of 0 the defect can capture a hole from the valence-band top, which frees 5.93 eV. The atoms then move, by 2.7 amu^½ Å in mass-weighted distance, and give 1.49 eV to phonons, so the emission peaks at 4.44 eV. Of that relaxation, 0.38 eV is the correction for the cell's size, mostly for the ions' polarisation beyond it. The motion and its forces are only those within the cell. By the forces that set off that motion, the phonons' mean energy is 57 meV, and so the Huang–Rhys factor is 26. That makes the band 0.69 eV wide at half its height in the cold, and 0.77 eV at 300 K. The two states' parabolas cross 3.3 eV up, which is the classical barrier to capture without light. Any error in DD-RSH-CAM's gap passes into these energies. Stiff modes rule the phonons' mean energy, so the Huang–Rhys factor is a lower bound. This hybrid's light wasn't checked against measurement.", "The levels on the other site are only for information, and are from r²SCAN's energies in the first supercell, counted from HSE06's valence-band top. On Sc1 it costs 0.16 eV more in mid-gap, and has (+1/0) at 4.81 eV; (0/−1) at 5.09 eV.", "The charges 0 and −2 are stable by 0.12 eV at most, which is within this method's error, so they may not all be stable. In the study in r²SCAN, the last electron at a charge of −1, −2 and −3 is bound hardly more deeply, if at all, than one that traps itself in the perfect crystal, which gains 0.47 eV with its self-interaction avoided. So it may belong or pass to the host, and those charges may not be stable. In our tests on nine oxides of Zn, Cd or main-group metals, DD-RSH-CAM's gap was always wider than the measured one, by 0.7 eV on average. So this gap may be too wide, and levels may lie nearer one edge or both than is given.", "The remaining notes are on the crystal's structure and ground state.", "Another structure of this formula, one from the Materials Project in space group Pnma, lies 23 meV per atom below the crystal."]}, "run_times": {"this_property": ["Our DFT code, r²SCAN DFPT permittivity and Born charges with their ground state (40 atoms, 3×3×3 k-mesh, further k-points of its own for the field's response): 41 s on 16 vCPUs (AMD EPYC).", "Our DFT code, RPA@r²SCAN dielectric matrix at one q-point with its ground state (40 atoms, 1 k-point, 2,234 empty bands, 100 eV screening cutoff): 60 s on 16 vCPUs (AMD EPYC).", "Our DFT code, DD-RSH-CAM single point (40 atoms, 16 k-points): 99 s on 16 vCPUs (AMD EPYC).", "Our DFT code, DD-RSH-CAM's screened stand-in single point with band energies (40 atoms, 16 k-points, bands at 5 k-points): 3.8 min on 16 vCPUs (AMD EPYC).", "Our DFT code, r²SCAN single point (40 atoms, 3×3×3 k-mesh): 17 s on 4 vCPUs (AMD EPYC).", "Our DFT code, HSE06 single point with band energies (40 atoms, 16 k-points, bands at 5 k-points): 5.4 min on 16 vCPUs (Intel Xeon).", "Our DFT code, r²SCAN single point with band energies (40 atoms, 32 k-points, bands at 4 k-points): 28 s on 4 vCPUs (Intel Xeon 6975P-C).", "Our DFT code, r²SCAN DFPT Γ-point phonons, permittivity and Born charges with their ground state (40 atoms, 3×3×3 k-mesh, further k-points of its own for the field's response): 7 s on one H100 GPU.", "pydefect, finite-size charge corrections, 58 runs: 1 to 5 s each on 4 vCPUs (AMD EPYC), summing to 2.6 min.", "Its runs, timed or not, include those on the perfect crystal, and the semilocal search for the defect's structures."]}}